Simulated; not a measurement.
{"subject": "Diffusion of Na along the coincidence interface of Ru(0001) with β-Si3N4(0001)", "series": ["Solutes and the host's own atoms diffusing along the coincidence interface of Ru(0001) with β-Si3N4(0001), in which the moving element changes", "Diffusion of Na along interfaces of Ru (hcp), in which the liner or cap changes"], "method": "Plane-wave PAW r²SCAN, at a cutoff of 510 eV, with no spin–orbit coupling, zero-point energy, tunnelling or entropy. The periodic cell has 318 sites and one defect, 13.5 Å from its images. Its size is fixed, as are the atoms at its second interface, 12.5 Å away. The perfect crystal's cell has 96 sites, and meshes that are about as dense. A learned potential proposed the defect's forms and the hops between them, some of several atoms at once, from 4.5 Å into the Ru, where heights are negative, to 1.0 Å beyond the interface. The guest wasn't tried on the sites of the Si3N4 or inside that, where it may lie lower. An optimiser of ours then relaxed on r²SCAN's forces the forms that might be lowest, and the forms and saddles of the lowest routes, aiming at 0.03 eV/Å, on 2 k-points and with a Gaussian smearing of 0.25 eV. Those runs had no spin. It passed by those of the host's hops that the potential, corrected by the case's DFT results, put about 0.3 eV or more under their route's top. Hops in which atoms pass from site to site in a ring round the cell were left out. Each relaxed hop was traced from end to end, in steps that move no atom by more than about 1 Å, so a short one may have no points but its ends and its top. No frequencies were calculated. Each energy is a single point on 16 k-points, with a search for lower electronic states, extrapolated from a smearing of 0.15 eV. There the program solves a few k-points and interpolates to the rest, and the search's trials take a coarser mesh. The other methods are such single points on r²SCAN's deciding structures, on 16 k-points, scaled to their own volume of Ru: PBEsol (480 eV, lengths × 0.9954) and RPBE (480 eV, lengths × 1.0116). Lengths, charges and moments are r²SCAN's. A route is a chain of hops that carries Na on without end, at least partly along the named direction, and its migration barrier is its highest point over that defect's lowest form. A guest and its vacancy or extra atom travel together, within about half the cell's width, so routes on which they part are left out. Each activation energy counts from the lowest state in its own cell, so where the interface binds the mover it can have a higher one than the crystal and still carry more. An activation energy adds the cost of forming that defect from the lowest state of Na in the same cell, with the host's atoms taken from or given to the perfect crystal.", "known_errors": "In random cases without a gap, a second search, twice as hard and on another potential, changed the easiest direction's value by 0.03 eV on average (2% of the mean value), and by over 0.1 eV in 4 of 32, and the other direction's by 0.02 eV on average (1% of the mean value), and by over 0.1 eV in 3 of 32. In tests, mostly of metals' grain boundaries, a new search in a cell of about twice the area changed the easiest direction's value by 0.15 eV on average (8% of the mean value), and by over 0.1 eV in 7 of 12, and the other direction's by 0.13 eV on average (6% of the mean value), and by over 0.1 eV in 3 of 11. One ordered boundary or interface at 0 K isn't a real one, which is more disordered and has many routes.", "lab_check": "This sort missed its lab check, of activation energies along wires' interfaces. Differences between liners or caps were off by 0.39 eV, or 128% of their measured size. Real liners and caps are often amorphous, and ours are crystals.", "clean_interface": {"method": "r²SCAN", "surface_cells_of_wire_and_partner": [25, 3], "angle_between_their_shortest_lattice_vectors_deg": 30.0, "wire_strain_percent": 0, "partner_principal_strains_percent": [2.6, 2.6], "wire_thickness_A": 12.5, "partner_thickness_A": 12.0, "wire_atoms_in_a_full_layer": 25, "wire_atoms_added_at_the_interface": 0, "wires_outer_layers": [{"atoms": 25, "spacing_from_the_partners_first_layer_A": 2.01}], "pairs_across_the_interface": {"Ru-N": {"shortest_A": 2.09, "within_2.6_A": {"pairs_per_nm2": 11.4, "mean_A": 2.26}}, "Ru-Si": {"shortest_A": 2.3, "within_3.08_A": {"pairs_per_nm2": 17.1, "mean_A": 2.69}}}, "work_of_separation_J_m2": 2.63, "work_of_parting_one_layer_within_the_wire_J_m2": 5.14, "found_by": "learned potentials' searches over translations and the number of the wire's atoms, with the lowest forms relaxed in r²SCAN. The orientation and termination were chosen, and the interface was kept sharp."}, "in_the_perfect_crystal": [{"defect": "Na on a site", "searched": {"PET-MAD": {"starts": 5, "forms": 1}, "r²SCAN": {"forms": 1}}, "forms": [{"form": "A", "Na": {"neighbours_A": {"Ru": [2.7, 2.7, 2.7, 2.7, 2.7, 2.7, 2.75, 2.75, 2.75, 2.75, 2.75, 2.75]}, "next_atom_beyond_those_A": 3.76, "Voronoi_volume_A3": 14.3, "from_the_nearest_Ru_site_A": 0.0, "Bader_charge_e": 0.73}, "over_the_lowest_form_eV": {"r²SCAN": 0.0}}], "lowest_form_over_the_lowest_state_of_Na_here_eV": {"r²SCAN": 0.0, "PBEsol": 0.0, "RPBE": 0.0}}, {"defect": "Na in place of Ru, with one Ru vacancy", "searched": {"PET-MAD": {"starts": 40, "forms": 9, "paths": 30}, "r²SCAN": {"forms": 4, "paths": 3, "further_tops_looked_at": 2}}, "forms": [{"form": "A", "Na": {"neighbours_A": {"Ru": [2.62, 2.63, 2.65, 2.65, 2.76, 2.76, 2.78, 2.87, 2.88, 2.88, 2.88]}, "next_atom_beyond_those_A": 3.57, "Voronoi_volume_A3": 16.2, "from_the_nearest_Ru_site_A": 0.27, "Bader_charge_e": 0.74}, "emptiest_Ru_site_before_it_was_emptied": {"neighbours_A": {"Ru": [2.64, 2.64, 2.64, 2.64, 2.64, 2.64, 2.7, 2.7, 2.7, 2.7, 2.7, 2.7]}, "next_atom_beyond_those_A": 3.78, "Voronoi_volume_A3": 13.5}, "nearest_atom_to_that_site_now_A": 2.37, "Na_to_that_A": 2.37, "over_the_lowest_form_eV": {"r²SCAN": 0.0}}, {"form": "B", "Na": {"neighbours_A": {"Ru": [2.63, 2.64, 2.68, 2.69, 2.7, 2.7, 2.8, 2.8, 2.85, 2.85, 2.99]}, "next_atom_beyond_those_A": 3.57, "Voronoi_volume_A3": 16.1, "from_the_nearest_Ru_site_A": 0.24, "Bader_charge_e": 0.73}, "emptiest_Ru_site_before_it_was_emptied": {"neighbours_A": {"Ru": [2.64, 2.64, 2.64, 2.64, 2.64, 2.64, 2.7, 2.7, 2.7, 2.7, 2.7, 2.7]}, "next_atom_beyond_those_A": 3.78, "Voronoi_volume_A3": 13.5}, "nearest_atom_to_that_site_now_A": 2.46, "Na_to_that_A": 2.46, "over_the_lowest_form_eV": {"r²SCAN": 0.07}}], "lowest_form_over_the_lowest_state_of_Na_here_eV": {"r²SCAN": 2.37, "PBEsol": 2.56, "RPBE": 2.19}, "main_hops": [{"hop": 1, "between_forms": ["B", "B"], "atoms_that_move_A": [["Na", 2.22]], "Na_at_the_top": {"neighbours_A": {"Ru": [2.45, 2.48, 2.49, 2.57, 2.92, 2.92, 2.92, 2.92]}, "next_atom_beyond_those_A": 3.49, "Voronoi_volume_A3": 17.6, "Bader_charge_e": 0.74}, "top_over_its_two_ends_eV": {"r²SCAN": [0.42, 0.42]}, "top_over_the_lowest_form_eV": {"r²SCAN": 0.49}}, {"hop": 2, "between_forms": ["B", "B"], "atoms_that_move_A": [["Ru", 2.83]], "Ru_at_the_top": {"neighbours_A": {"Ru": [2.36, 2.47, 2.47, 2.81, 2.82, 2.82, 2.82], "Na": [2.54]}, "next_atom_beyond_those_A": 3.47, "Voronoi_volume_A3": 16.8, "Bader_charge_e": 0.01}, "top_over_its_two_ends_eV": {"r²SCAN": [2.17, 2.17]}, "top_over_the_lowest_form_eV": {"r²SCAN": 2.24}}, {"hop": 3, "between_forms": ["B", "one that isn't listed"], "atoms_that_move_A": [["Ru", 2.61]], "Ru_at_the_top": {"neighbours_A": {"Ru": [2.4, 2.44, 2.44, 2.53, 2.8, 2.8, 2.83, 2.83]}, "next_atom_beyond_those_A": 3.41, "Voronoi_volume_A3": 16.7, "Bader_charge_e": 0.04}, "top_over_the_lowest_form_eV": {"r²SCAN": 2.25}}], "lowest_route_in_any_direction": {"hops_in_a_repeat": 5, "repeat_A": 2.7, "highest_hop": 3, "migration_barrier_eV": {"r²SCAN": 2.25, "PBEsol": 2.35, "RPBE": 2.1}}}, {"defect": "Na as an interstitial, or on a site beside an interstitial Ru atom", "not_calculated": "The learned potential put this defect's forms, and any routes that it found, over 1 eV above another's."}], "at_the_interface": [{"defect": "Na on a site", "searched": {"PET-MAD": {"starts": 34, "forms": 17}, "r²SCAN": {"forms": 1}}, "forms": [{"form": "A", "Na": {"height_A": -0.0, "neighbours_A": {"N": [2.33, 2.65, 2.65, 2.65], "Ru": [2.82, 2.82, 2.82, 2.91, 2.91, 2.91], "Si": [2.97, 2.97, 2.97]}, "next_atom_beyond_those_A": 3.39, "Voronoi_volume_A3": 16.1, "from_the_nearest_Ru_site_A": 1.03, "Bader_charge_e": 0.8}, "over_the_lowest_form_eV": {"r²SCAN": 0.0}}], "lowest_form_over_the_lowest_state_of_Na_here_eV": {"r²SCAN": 0.0, "PBEsol": 0.0, "RPBE": 0.0}}, {"defect": "Na in place of Ru, with one Ru vacancy", "searched": {"PET-MAD": {"starts": 292, "forms": 238, "paths": 265}, "r²SCAN": {"forms": 22, "paths": 12, "further_tops_looked_at": 2}}, "forms": [{"form": "A", "Na": {"height_A": -0.15, "neighbours_A": {"N": [2.4, 2.58, 2.67], "Ru": [2.73, 2.76, 2.96], "Si": [2.87, 3.04, 3.04]}, "next_atom_beyond_those_A": 3.16, "Voronoi_volume_A3": 18.9, "from_the_nearest_Ru_site_A": 1.02, "Bader_charge_e": 0.81}, "emptiest_Ru_site_before_it_was_emptied": {"height_A": -1.02, "neighbours_A": {"Ru": [2.55, 2.57, 2.61, 2.61, 2.61, 2.62, 2.68, 2.82, 2.85], "N": [3.03, 3.07], "Si": [3.04]}, "next_atom_beyond_those_A": 3.55, "Voronoi_volume_A3": 15.1}, "nearest_atom_to_that_site_now_A": 2.27, "Na_to_that_A": 2.27, "over_the_lowest_form_eV": {"r²SCAN": 0.0}}, {"form": "B", "Na": {"height_A": -0.16, "neighbours_A": {"N": [2.41, 2.6, 2.63], "Ru": [2.71, 2.78, 2.93], "Si": [2.76, 3.04]}, "next_atom_beyond_those_A": 3.15, "Voronoi_volume_A3": 18.7, "from_the_nearest_Ru_site_A": 0.98, "Bader_charge_e": 0.81}, "emptiest_Ru_site_before_it_was_emptied": {"height_A": -1.02, "neighbours_A": {"Ru": [2.55, 2.57, 2.61, 2.61, 2.61, 2.62, 2.68, 2.82, 2.85], "N": [3.03, 3.07], "Si": [3.04]}, "next_atom_beyond_those_A": 3.55, "Voronoi_volume_A3": 15.1}, "nearest_atom_to_that_site_now_A": 2.33, "Na_to_that_A": 2.33, "over_the_lowest_form_eV": {"r²SCAN": 0.03}}, {"form": "C", "Na": {"height_A": -0.08, "neighbours_A": {"N": [2.42, 2.49, 2.68, 2.95], "Ru": [2.81, 2.82, 2.91, 2.92], "Si": [2.96, 2.97]}, "next_atom_beyond_those_A": 3.15, "Voronoi_volume_A3": 17.7, "from_the_nearest_Ru_site_A": 0.99, "Bader_charge_e": 0.81}, "emptiest_Ru_site_before_it_was_emptied": {"height_A": -0.91, "neighbours_A": {"N": [2.38, 2.84], "Si": [2.49, 2.83], "Ru": [2.58, 2.6, 2.61, 2.68, 2.7, 2.71, 2.73, 2.83, 2.87]}, "next_atom_beyond_those_A": 3.63, "Voronoi_volume_A3": 13.4}, "nearest_atom_to_that_site_now_A": 2.45, "Na_to_that_A": 2.45, "over_the_lowest_form_eV": {"r²SCAN": 0.08}}, {"form": "D", "Na": {"height_A": -0.84, "neighbours_A": {"N": [2.39, 2.5], "Si": [2.53, 2.63], "Ru": [2.73, 2.74, 2.77, 2.78, 2.8, 2.86, 2.86, 2.88]}, "next_atom_beyond_those_A": 3.65, "Voronoi_volume_A3": 15.1, "from_the_nearest_Ru_site_A": 0.27, "Bader_charge_e": 0.76}, "emptiest_Ru_site_before_it_was_emptied": {"height_A": -1.07, "neighbours_A": {"N": [2.23], "Si": [2.38], "Ru": [2.52, 2.59, 2.62, 2.65, 2.68, 2.7, 2.78, 2.82, 2.82]}, "next_atom_beyond_those_A": 3.02, "Voronoi_volume_A3": 13.0}, "nearest_atom_to_that_site_now_A": 2.16, "Na_to_that_A": 2.43, "over_the_lowest_form_eV": {"r²SCAN": 1.74}}, {"form": "E", "Na": {"height_A": -1.03, "neighbours_A": {"N": [2.21, 3.03], "Si": [2.48, 2.84, 2.98], "Ru": [2.57, 2.64, 2.74, 2.74, 2.77, 2.83, 2.85, 2.92, 2.93]}, "next_atom_beyond_those_A": 3.53, "Voronoi_volume_A3": 13.9, "from_the_nearest_Ru_site_A": 0.16, "Bader_charge_e": 0.75}, "emptiest_Ru_site_before_it_was_emptied": {"height_A": -0.93, "neighbours_A": {"N": [2.19], "Ru": [2.6, 2.62, 2.63, 2.64, 2.67, 2.71, 2.72, 2.73, 2.77]}, "next_atom_beyond_those_A": 3.14, "Voronoi_volume_A3": 14.1}, "nearest_atom_to_that_site_now_A": 2.37, "Na_to_that_A": 4.33, "over_the_lowest_form_eV": {"r²SCAN": 3.58}}], "lowest_form_over_the_lowest_state_of_Na_here_eV": {"r²SCAN": 0.84, "PBEsol": 0.98, "RPBE": 0.7}, "main_hops": [{"hop": 1, "between_forms": ["E", "D"], "atoms_that_move_A": [["Ru", 2.41], ["Na", 2.29]], "Na_at_the_top": {"height_A": -1.05, "neighbours_A": {"N": [2.17], "Ru": [2.49, 2.66, 2.72, 2.74, 2.84], "Si": [2.56, 2.83, 2.87]}, "next_atom_beyond_those_A": 2.98, "Voronoi_volume_A3": 14.8, "Bader_charge_e": 0.76, "moment_muB": 0.0}, "top_over_its_two_ends_eV": {"r²SCAN": [0.64, 2.48]}, "top_over_the_lowest_form_eV": {"r²SCAN": 4.22}}], "lowest_route_along_[2-1-10]": {"hops_in_a_repeat": 24, "repeat_A": {"[2-1-10]": 6.76, "[01-10]": 11.71}, "highest_hop": 1, "migration_barrier_eV": {"r²SCAN": 4.22, "PBEsol": 4.42, "RPBE": 4.08}}, "lowest_route_along_[01-10]": {"hops_in_a_repeat": 24, "repeat_A": {"[2-1-10]": 6.76, "[01-10]": 11.71}, "highest_hop": 1, "migration_barrier_eV": {"r²SCAN": 4.22, "PBEsol": 4.42, "RPBE": 4.08}}}, {"defect": "Na as an interstitial, or on a site beside an interstitial Ru atom", "not_calculated": "The learned potential put this defect's forms, and any routes that it found, over 1 eV above another's."}], "result": {"in the perfect crystal": {"carried_in_r²SCAN_by": "Na in place of Ru, with one Ru vacancy", "activation_energy_eV": {"r²SCAN": 4.62, "PBEsol": 4.91, "RPBE": 4.29}}, "along [2-1-10]": {"carried_in_r²SCAN_by": "Na in place of Ru, with one Ru vacancy", "activation_energy_eV": {"r²SCAN": 5.06, "PBEsol": 5.4, "RPBE": 4.78}}, "along [01-10]": {"carried_in_r²SCAN_by": "Na in place of Ru, with one Ru vacancy", "activation_energy_eV": {"r²SCAN": 5.06, "PBEsol": 5.4, "RPBE": 4.78}}, "segregation_energy_eV_negative_if_bound": {"r²SCAN": -3.33, "PBEsol": -3.35, "RPBE": -3.2}, "easiest_top_over_the_lowest_state_in_the_perfect_crystal_eV": {"r²SCAN": 1.73, "PBEsol": 2.05, "RPBE": 1.58}, "easiest_direction_less_the_perfect_crystal_eV": {"r²SCAN": 0.44, "PBEsol": 0.49, "RPBE": 0.49}, "agreement": "The methods agree on the sign. In r²SCAN, PBEsol and RPBE the activation energy is higher along the interface. They span 0.05 eV, or 10% of the largest.", "with_the_segregation_energy_counted": {"about": "That difference plus the segregation energy is the change in the activation energy of the flux of Na, while it's dilute and in equilibrium with the perfect crystal. A strongly bound one soon fills its sites, and then gains less.", "easiest_direction_less_the_perfect_crystal_eV": {"r²SCAN": -2.9, "PBEsol": -2.86, "RPBE": -2.71}, "agreement": "The methods agree on the sign. In r²SCAN, PBEsol and RPBE that flux has a lower activation energy along the interface. They span 0.19 eV, or 7% of the largest."}, "log10_rates": {"about": "The common logarithm of (kT/h) exp(−E/kT), per second, with that activation energy as E. The prefactor is assumed, and entropies and correlation are left out, so it may be off by a few powers of ten.", "at_100_C": {"easiest direction": {"r²SCAN": -55.4, "PBEsol": -60.0, "RPBE": -51.7, "spread": 8.3}, "perfect crystal": {"r²SCAN": -49.5, "PBEsol": -53.4, "RPBE": -45.1, "spread": 8.3}}, "at_400_C": {"easiest direction": {"r²SCAN": -24.7, "PBEsol": -27.3, "RPBE": -22.6, "spread": 4.7}, "perfect crystal": {"r²SCAN": -21.4, "PBEsol": -23.6, "RPBE": -19.0, "spread": 4.6}}}}, "structures": {"of": "Na in place of Ru, with one Ru vacancy, at the interface, relaxed in r²SCAN", "cell_A": [[13.5215, 0.0, 0.0], [-6.7608, 11.71, 0.0], [0.0, 0.0, 24.551]], "interface_at_z_A": 12.28, "symbols": "Si Si Si N N N N Si Si Si N N N N Si Si Si N N N N Si Si Si N N N N Si Si Si N N N N Si Si Si N N N N Ru Ru Ru Ru Ru Ru Ru Ru Ru Ru Ru Ru Ru Ru Ru Ru Ru Ru Ru Ru Ru Ru Ru Ru Ru Si Si Si N N N N Si Si Si N N N N Si Si Si N N N N Si Si Si N N N N Si Si Si N N N N Si Si Si N N N N Si Si Si N N N N Si Si Si N N N N Si Si Si N N N N Si Si Si N N N N Si Si Si N N N N Si Si Si N N N N Si Si Si N N N N Si Si Si N N N N Si Si Si N N N N Si Si Si N N N N Si Si Si N N N N Si Si Si N N N N Ru Ru Ru Ru Ru Ru Ru Ru Ru Ru Ru Ru Ru Ru Ru Ru Ru Ru Ru Ru Ru Ru Ru Ru Ru Ru Ru Ru Ru Ru Ru Ru Ru Ru Ru Ru Ru Ru Ru Ru Ru Ru Ru Ru Ru Ru Ru Ru Ru Ru Ru Ru Ru Ru Ru Ru Ru Ru Ru Ru Ru Ru Ru Ru Ru Ru Ru Ru Ru Ru Ru Ru Ru Ru Ru Ru Ru Ru Ru Ru Ru Ru Ru Ru Ru Ru Ru Ru Ru Ru Ru Ru Ru Ru Ru Ru Ru Ru Ru Ru Ru Ru Ru Ru Ru Ru Ru Ru Ru Ru Ru Ru Ru Ru Ru Ru Ru Ru Ru Ru Ru Ru Ru Na", "lowest_form_A": [[5.56, 6.4, 21.94], [5.19, 9.4, 21.88], [2.72, 7.6, 21.95], [4.49, 7.79, 22.01], [11.28, 1.07, 21.82], [6.95, 1.43, 21.82], [2.04, 9.21, 21.82], [-1.22, 10.32, 21.88], [5.22, 1.65, 21.95], [-4.0, 11.5, 21.94], [4.5, 0.03, 22.01], [4.53, 5.0, 21.82], [0.17, 5.33, 21.82], [2.06, 1.39, 21.82], [-1.19, 2.46, 21.95], [-1.56, 5.52, 21.94], [9.54, 3.7, 21.88], [-2.23, 3.9, 22.01], [-2.26, 8.89, 21.8], [6.95, 9.22, 21.8], [8.83, 5.32, 21.8], [7.97, 1.47, 23.22], [1.5, 10.07, 23.22], [10.8, 0.17, 23.22], [9.01, 0.0, 23.22], [2.04, 6.82, 23.37], [6.61, 6.43, 23.38], [4.72, 10.33, 23.2], [1.08, 5.34, 23.28], [1.6, 2.17, 23.28], [4.08, 4.2, 23.28], [2.25, 3.9, 23.21], [-4.5, 10.58, 23.38], [-0.18, 10.26, 23.2], [4.88, 2.63, 23.37], [7.9, 9.18, 23.23], [8.38, 6.16, 23.23], [-2.76, 8.08, 23.23], [-4.51, 7.81, 23.18], [8.97, 2.83, 23.2], [-0.17, 2.26, 23.37], [-2.11, 6.41, 23.38], [4.95, 10.17, 0.68], [10.39, 0.82, 0.84], [9.0, 3.11, 0.68], [7.59, 5.4, 0.71], [6.31, 7.77, 0.62], [-5.88, 10.24, 0.71], [-0.46, 0.89, 0.66], [-1.81, 3.14, 0.74], [-3.13, 5.49, 0.62], [-4.51, 7.81, 0.79], [-3.19, 10.16, 0.62], [2.24, 0.79, 0.64], [0.85, 3.18, 0.82], [-0.44, 5.47, 0.64], [-1.72, 7.78, 0.71], [-0.43, 10.15, 0.68], [4.94, 0.76, 0.74], [3.58, 3.05, 0.82], [2.33, 5.48, 0.82], [1.0, 7.76, 0.66], [2.27, 10.11, 0.84], [7.61, 0.78, 0.84], [6.22, 3.07, 0.66], [4.96, 5.45, 0.64], [3.63, 7.81, 0.74], [5.63, 6.36, 13.28], [5.37, 9.48, 13.32], [2.86, 7.56, 13.32], [4.64, 7.86, 13.36], [11.34, 1.14, 13.3], [6.83, 1.37, 13.31], [2.12, 9.12, 13.27], [-1.18, 10.14, 13.3], [5.12, 1.53, 13.32], [-4.05, 11.44, 13.29], [-2.26, 11.55, 13.36], [4.51, 5.0, 13.22], [0.16, 5.28, 13.22], [2.1, 1.38, 13.23], [-1.2, 2.56, 13.32], [-1.58, 5.56, 13.28], [9.38, 3.68, 13.3], [11.16, 3.94, 13.35], [-2.16, 8.74, 13.22], [7.06, 9.32, 13.24], [8.69, 5.26, 13.22], [7.93, 1.37, 14.62], [1.58, 10.04, 14.62], [10.8, 0.24, 14.65], [9.03, -0.03, 14.5], [2.27, 6.7, 14.72], [6.56, 6.36, 14.74], [4.76, 10.34, 14.7], [1.21, 5.29, 14.61], [1.58, 2.28, 14.62], [4.0, 4.1, 14.62], [2.26, 3.89, 14.52], [-4.5, 10.63, 14.75], [-0.16, 10.22, 14.69], [4.68, 2.47, 14.72], [8.03, 9.21, 14.66], [8.29, 6.17, 14.63], [-2.74, 7.94, 14.64], [-4.49, 7.77, 14.6], [8.95, 2.8, 14.72], [-0.17, 2.5, 14.72], [-2.03, 6.36, 14.74], [5.54, 6.36, 16.14], [5.24, 9.42, 16.12], [2.75, 7.6, 16.14], [4.51, 7.8, 16.11], [11.28, 1.04, 16.12], [6.98, 1.4, 16.11], [2.04, 9.22, 16.1], [-1.2, 10.26, 16.11], [5.23, 1.61, 16.14], [-4.0, 11.52, 16.15], [4.52, -0.01, 16.11], [4.51, 4.93, 16.09], [0.24, 5.33, 16.09], [2.03, 1.42, 16.1], [-1.2, 2.47, 16.14], [-1.53, 5.49, 16.14], [9.51, 3.69, 16.12], [11.27, 3.88, 16.11], [-2.24, 8.83, 16.09], [6.99, 9.23, 16.1], [8.79, 5.31, 16.09], [7.97, 1.41, 17.54], [1.55, 10.08, 17.53], [10.78, 0.18, 17.54], [9.02, -0.01, 17.52], [2.24, 6.76, 17.58], [6.54, 6.35, 17.58], [4.75, 10.28, 17.55], [1.22, 5.32, 17.54], [1.55, 2.28, 17.54], [4.02, 4.08, 17.54], [2.26, 3.89, 17.52], [-4.51, 10.67, 17.58], [-0.22, 10.25, 17.55], [4.75, 2.47, 17.58], [7.98, 9.22, 17.54], [8.3, 6.18, 17.53], [-2.74, 7.98, 17.53], [-4.5, 7.8, 17.52], [9.0, 2.85, 17.56], [-0.21, 2.45, 17.58], [-2.01, 6.37, 17.57], [5.55, 6.37, 19.02], [5.22, 9.41, 18.99], [2.75, 7.61, 19.02], [4.51, 7.8, 19.03], [11.29, 1.03, 18.98], [6.99, 1.44, 18.98], [2.02, 9.22, 18.98], [-1.21, 10.28, 18.99], [5.22, 1.61, 19.02], [-4.01, 11.52, 19.02], [4.51, -0.0, 19.03], [4.52, 4.93, 18.98], [0.23, 5.34, 18.98], [2.02, 1.42, 18.99], [-1.2, 2.47, 19.03], [-1.53, 5.51, 19.02], [9.52, 3.71, 18.99], [-2.25, 3.9, 19.03], [-2.24, 8.84, 18.96], [6.99, 9.25, 18.97], [8.78, 5.32, 18.97], [7.98, 1.43, 20.41], [1.53, 10.09, 20.4], [10.78, 0.18, 20.41], [9.02, -0.0, 20.43], [2.24, 6.76, 20.47], [6.54, 6.37, 20.46], [4.73, 10.27, 20.42], [1.21, 5.33, 20.42], [1.54, 2.28, 20.42], [4.01, 4.09, 20.42], [2.26, 3.9, 20.44], [-4.51, 10.66, 20.47], [-0.23, 10.28, 20.42], [4.74, 2.48, 20.47], [7.98, 9.23, 20.4], [8.3, 6.19, 20.4], [-2.75, 7.99, 20.4], [-4.51, 7.8, 20.42], [9.02, 2.86, 20.42], [-0.22, 2.46, 20.47], [-2.03, 6.38, 20.46], [3.63, 10.94, 2.87], [8.99, 1.59, 2.86], [7.65, 3.89, 2.76], [6.31, 6.28, 2.84], [4.98, 8.61, 2.73], [6.3, 10.95, 2.76], [11.73, 1.58, 2.79], [10.34, 3.92, 2.74], [9.01, 6.21, 2.76], [7.62, 8.62, 2.76], [-4.49, 10.92, 2.85], [0.91, 1.54, 2.78], [-0.49, 3.94, 2.81], [-1.83, 6.24, 2.84], [-3.12, 8.61, 2.76], [-1.8, 10.9, 2.74], [3.6, 1.51, 2.81], [2.25, 3.91, 2.82], [0.88, 6.25, 2.78], [-0.43, 8.59, 2.76], [0.9, 10.91, 2.87], [6.29, 1.57, 2.79], [4.97, 3.93, 2.78], [3.65, 6.27, 2.81], [2.26, 8.57, 2.78], [4.97, 10.14, 4.92], [10.36, 0.8, 4.94], [9.01, 3.15, 4.92], [7.66, 5.47, 4.9], [6.3, 7.83, 4.92], [7.65, 10.16, 4.91], [-0.46, 0.79, 4.94], [11.7, 3.13, 4.93], [10.35, 5.46, 4.92], [-4.51, 7.82, 4.9], [-3.15, 10.15, 4.92], [2.25, 0.78, 4.91], [0.88, 3.12, 4.92], [-0.46, 5.48, 4.91], [-1.8, 7.82, 4.9], [-0.47, 10.15, 4.93], [4.96, 0.78, 4.96], [3.61, 3.12, 4.93], [2.25, 5.49, 4.93], [0.9, 7.81, 4.94], [2.26, 10.14, 4.94], [7.64, 0.79, 4.95], [6.3, 3.12, 4.92], [4.96, 5.47, 4.91], [3.61, 7.82, 4.95], [3.6, 10.94, 7.09], [9.01, 1.58, 7.08], [7.66, 3.93, 7.06], [6.31, 6.26, 7.07], [4.94, 8.61, 7.08], [6.29, 10.94, 7.07], [11.72, 1.56, 7.09], [10.37, 3.91, 7.07], [9.01, 6.28, 7.03], [7.67, 8.59, 7.05], [-4.52, 10.94, 7.09], [0.9, 1.58, 7.1], [-0.44, 3.9, 7.09], [-1.81, 6.27, 7.08], [-3.18, 8.6, 7.05], [-1.79, 10.95, 7.08], [3.61, 1.59, 7.1], [2.25, 3.91, 7.04], [0.9, 6.25, 7.09], [-0.46, 8.62, 7.07], [0.9, 10.94, 7.1], [6.32, 1.59, 7.1], [4.95, 3.9, 7.08], [3.58, 6.25, 7.1], [2.24, 8.59, 7.1], [4.91, 10.19, 9.23], [10.34, 0.76, 9.19], [9.01, 3.17, 9.17], [7.71, 5.49, 9.14], [6.31, 7.83, 9.14], [7.61, 10.12, 9.16], [-0.45, 0.76, 9.26], [-1.76, 3.1, 9.19], [10.35, 5.5, 9.14], [-4.52, 7.82, 9.23], [-3.16, 10.15, 9.15], [2.25, 0.81, 9.16], [0.9, 3.1, 9.26], [-0.44, 5.46, 9.16], [-1.84, 7.88, 9.16], [-0.41, 10.18, 9.24], [4.98, 0.86, 9.24], [3.63, 3.15, 9.27], [2.22, 5.48, 9.27], [0.83, 7.8, 9.23], [2.24, 10.14, 9.2], [7.68, 0.76, 9.22], [6.32, 3.17, 9.24], [4.93, 5.45, 9.16], [3.54, 7.79, 9.22], [9.03, 1.76, 11.2], [7.69, 4.02, 11.29], [6.34, 6.29, 11.1], [4.9, 8.48, 11.22], [6.38, 10.89, 11.33], [11.67, 1.42, 11.25], [10.5, 3.94, 11.2], [9.02, 6.21, 11.3], [7.59, 8.61, 11.3], [-4.52, 10.89, 11.11], [0.97, 1.51, 11.36], [-0.37, 3.86, 11.37], [-1.85, 6.3, 11.12], [-3.12, 8.65, 11.3], [-1.88, 11.04, 11.22], [3.56, 1.67, 11.4], [2.25, 3.9, 11.26], [0.81, 6.21, 11.35], [-0.56, 8.55, 11.35], [6.48, 1.63, 11.29], [4.98, 3.98, 11.35], [3.52, 6.2, 11.37], [2.08, 8.58, 11.25], [3.03, 11.02, 12.13]], "top_of_the_easiest_route_A": [[5.56, 6.4, 21.94], [5.19, 9.4, 21.88], [2.72, 7.6, 21.95], [4.49, 7.79, 22.01], [11.28, 1.07, 21.82], [6.95, 1.43, 21.82], [2.04, 9.21, 21.82], [-1.22, 10.32, 21.88], [5.22, 1.65, 21.95], [-4.0, 11.5, 21.94], [4.5, 0.03, 22.01], [4.53, 5.0, 21.82], [0.17, 5.33, 21.82], [2.06, 1.39, 21.82], [-1.19, 2.46, 21.95], [-1.56, 5.52, 21.94], [9.54, 3.7, 21.88], [-2.23, 3.9, 22.01], [-2.26, 8.89, 21.8], [6.95, 9.22, 21.8], [8.83, 5.32, 21.8], [7.97, 1.47, 23.22], [1.5, 10.07, 23.22], [10.8, 0.17, 23.22], [9.01, 0.0, 23.22], [2.04, 6.82, 23.37], [6.61, 6.43, 23.38], [4.72, 10.33, 23.2], [1.08, 5.34, 23.28], [1.6, 2.17, 23.28], [4.08, 4.2, 23.28], [2.25, 3.9, 23.21], [-4.5, 10.58, 23.38], [-0.18, 10.26, 23.2], [4.88, 2.63, 23.37], [7.9, 9.18, 23.23], [8.38, 6.16, 23.23], [-2.76, 8.08, 23.23], [-4.51, 7.81, 23.18], [8.97, 2.83, 23.2], [-0.17, 2.26, 23.37], [-2.11, 6.41, 23.38], [4.95, 10.17, 0.68], [10.39, 0.82, 0.84], [9.0, 3.11, 0.68], [7.59, 5.4, 0.71], [6.31, 7.77, 0.62], [-5.88, 10.24, 0.71], [-0.46, 0.89, 0.66], [-1.81, 3.14, 0.74], [-3.13, 5.49, 0.62], [-4.51, 7.81, 0.79], [-3.19, 10.16, 0.62], [2.24, 0.79, 0.64], [0.85, 3.18, 0.82], [-0.44, 5.47, 0.64], [-1.72, 7.78, 0.71], [-0.43, 10.15, 0.68], [4.94, 0.76, 0.74], [3.58, 3.05, 0.82], [2.33, 5.48, 0.82], [1.0, 7.76, 0.66], [2.27, 10.11, 0.84], [7.61, 0.78, 0.84], [6.22, 3.07, 0.66], [4.96, 5.45, 0.64], [3.63, 7.81, 0.74], [5.59, 6.47, 13.32], [5.17, 9.56, 13.29], [2.81, 7.62, 13.33], [4.54, 7.91, 13.38], [11.28, 1.23, 13.32], [6.79, 1.46, 13.31], [2.11, 9.19, 13.34], [-1.18, 10.17, 13.32], [5.07, 1.56, 13.34], [-4.07, 11.47, 13.28], [-2.28, 11.58, 13.37], [4.5, 5.13, 13.4], [0.14, 5.3, 13.22], [2.09, 1.42, 13.22], [-1.24, 2.62, 13.33], [-1.6, 5.6, 13.28], [9.36, 3.76, 13.32], [11.12, 4.0, 13.36], [-2.17, 8.78, 13.23], [6.91, 9.36, 13.18], [8.66, 5.33, 13.23], [7.89, 1.44, 14.63], [1.56, 10.12, 14.66], [10.74, 0.28, 14.64], [8.98, 0.05, 14.57], [2.22, 6.74, 14.72], [6.55, 6.46, 14.77], [4.7, 10.39, 14.73], [1.19, 5.32, 14.63], [1.55, 2.32, 14.62], [3.98, 4.13, 14.68], [2.24, 3.92, 14.55], [-4.57, 10.67, 14.73], [-0.19, 10.26, 14.72], [4.64, 2.5, 14.74], [7.93, 9.27, 14.61], [8.26, 6.24, 14.64], [-2.78, 7.99, 14.64], [-4.54, 7.84, 14.56], [8.91, 2.87, 14.71], [-0.2, 2.53, 14.72], [-2.07, 6.41, 14.74], [5.52, 6.41, 16.16], [5.19, 9.45, 16.12], [2.72, 7.64, 16.14], [4.47, 7.83, 16.15], [11.25, 1.08, 16.12], [6.95, 1.45, 16.12], [2.02, 9.26, 16.12], [-1.23, 10.29, 16.13], [5.19, 1.63, 16.15], [-4.04, 11.54, 16.14], [4.49, 0.01, 16.12], [4.51, 4.95, 16.15], [0.21, 5.35, 16.1], [2.0, 1.44, 16.1], [-1.22, 2.49, 16.14], [-1.55, 5.53, 16.14], [9.48, 3.74, 16.12], [11.25, 3.91, 16.11], [-2.27, 8.86, 16.09], [6.95, 9.27, 16.08], [8.76, 5.35, 16.09], [7.95, 1.44, 17.54], [1.53, 10.11, 17.55], [10.76, 0.21, 17.55], [9.0, 0.02, 17.54], [2.22, 6.78, 17.58], [6.52, 6.38, 17.59], [4.73, 10.31, 17.57], [1.2, 5.34, 17.54], [1.52, 2.3, 17.54], [4.0, 4.1, 17.57], [2.24, 3.91, 17.54], [-4.54, 10.69, 17.57], [-0.24, 10.28, 17.56], [4.72, 2.49, 17.6], [7.95, 9.25, 17.52], [8.28, 6.21, 17.53], [-2.77, 8.01, 17.53], [-4.53, 7.82, 17.52], [8.98, 2.88, 17.55], [-0.23, 2.47, 17.58], [-2.03, 6.4, 17.58], [5.54, 6.39, 19.03], [5.21, 9.43, 18.99], [2.74, 7.62, 19.03], [4.49, 7.81, 19.04], [11.28, 1.05, 18.99], [6.97, 1.46, 18.98], [2.0, 9.23, 18.98], [-1.23, 10.29, 19.0], [5.21, 1.62, 19.03], [-4.03, 11.53, 19.02], [4.49, 0.01, 19.03], [4.51, 4.95, 19.0], [0.21, 5.36, 18.99], [2.0, 1.43, 18.98], [-1.22, 2.48, 19.03], [-1.55, 5.53, 19.02], [9.5, 3.72, 18.99], [-2.26, 3.91, 19.03], [-2.25, 8.85, 18.97], [6.97, 9.26, 18.96], [8.77, 5.34, 18.97], [7.97, 1.44, 20.41], [1.52, 10.1, 20.41], [10.77, 0.18, 20.41], [9.01, 0.0, 20.44], [2.23, 6.77, 20.47], [6.54, 6.38, 20.47], [4.73, 10.28, 20.42], [1.2, 5.34, 20.42], [1.53, 2.29, 20.42], [4.0, 4.1, 20.43], [2.25, 3.91, 20.45], [-4.52, 10.67, 20.46], [-0.24, 10.28, 20.42], [4.73, 2.49, 20.48], [7.97, 9.24, 20.39], [8.29, 6.2, 20.4], [-2.76, 8.0, 20.4], [-4.51, 7.81, 20.42], [9.01, 2.87, 20.42], [-0.22, 2.47, 20.47], [-2.04, 6.39, 20.47], [3.64, 10.94, 2.86], [9.0, 1.58, 2.86], [7.66, 3.89, 2.76], [6.32, 6.27, 2.83], [4.99, 8.6, 2.74], [6.31, 10.94, 2.76], [11.74, 1.58, 2.78], [10.35, 3.92, 2.73], [9.02, 6.2, 2.75], [7.63, 8.62, 2.75], [-4.48, 10.92, 2.85], [0.92, 1.54, 2.78], [-0.49, 3.94, 2.81], [-1.82, 6.23, 2.84], [-3.11, 8.61, 2.76], [-1.8, 10.9, 2.74], [3.6, 1.51, 2.81], [2.26, 3.9, 2.82], [0.88, 6.24, 2.77], [-0.43, 8.59, 2.76], [0.9, 10.9, 2.86], [6.29, 1.57, 2.79], [4.97, 3.92, 2.79], [3.66, 6.26, 2.81], [2.26, 8.57, 2.79], [4.98, 10.13, 4.92], [10.38, 0.79, 4.93], [9.03, 3.14, 4.92], [7.69, 5.45, 4.9], [6.32, 7.82, 4.91], [7.66, 10.15, 4.92], [-0.44, 0.78, 4.92], [11.72, 3.11, 4.93], [10.37, 5.45, 4.92], [-4.5, 7.8, 4.9], [-3.14, 10.15, 4.92], [2.26, 0.78, 4.92], [0.9, 3.11, 4.93], [-0.44, 5.46, 4.91], [-1.79, 7.81, 4.9], [-0.46, 10.14, 4.92], [4.97, 0.77, 4.95], [3.62, 3.11, 4.94], [2.26, 5.46, 4.94], [0.9, 7.8, 4.93], [2.27, 10.14, 4.94], [7.65, 0.78, 4.93], [6.32, 3.11, 4.92], [4.98, 5.46, 4.92], [3.62, 7.82, 4.92], [3.62, 10.92, 7.08], [9.04, 1.55, 7.09], [7.69, 3.89, 7.06], [6.36, 6.23, 7.03], [4.97, 8.58, 7.08], [6.32, 10.91, 7.06], [11.75, 1.54, 7.09], [10.39, 3.88, 7.06], [9.05, 6.26, 7.04], [7.69, 8.58, 7.02], [-4.5, 10.92, 7.09], [0.91, 1.55, 7.09], [-0.43, 3.89, 7.09], [-1.77, 6.25, 7.07], [-3.16, 8.58, 7.04], [-1.78, 10.95, 7.08], [3.63, 1.58, 7.1], [2.27, 3.91, 7.07], [0.92, 6.24, 7.08], [-0.44, 8.6, 7.06], [0.91, 10.93, 7.1], [6.32, 1.58, 7.09], [4.97, 3.91, 7.1], [3.61, 6.22, 7.06], [2.22, 8.59, 7.06], [4.96, 10.1, 9.19], [10.4, 0.75, 9.21], [9.04, 3.09, 9.19], [7.78, 5.44, 9.12], [6.37, 7.78, 9.12], [7.62, 10.07, 9.19], [-0.42, 0.71, 9.24], [-1.73, 3.07, 9.21], [10.39, 5.46, 9.14], [-4.49, 7.79, 9.22], [-3.13, 10.13, 9.15], [2.26, 0.81, 9.15], [0.87, 3.06, 9.22], [-0.39, 5.44, 9.16], [-1.82, 7.86, 9.14], [-0.44, 10.16, 9.21], [4.98, 0.87, 9.23], [3.68, 3.18, 9.29], [2.31, 5.5, 9.31], [0.87, 7.8, 9.25], [2.26, 10.12, 9.25], [7.68, 0.79, 9.21], [6.32, 3.19, 9.22], [4.96, 5.46, 9.15], [3.49, 7.8, 9.06], [3.56, 10.92, 11.3], [9.07, 1.49, 11.25], [7.76, 3.97, 11.3], [6.44, 6.15, 11.13], [6.39, 10.78, 11.39], [11.74, 1.39, 11.29], [10.48, 3.89, 11.21], [9.1, 6.19, 11.31], [7.64, 8.53, 11.3], [-4.49, 10.92, 11.1], [0.94, 1.47, 11.35], [-0.35, 3.9, 11.4], [-1.79, 6.27, 11.1], [-3.13, 8.63, 11.3], [-1.86, 11.05, 11.23], [3.57, 1.68, 11.4], [2.13, 3.79, 11.26], [0.87, 6.23, 11.4], [-0.57, 8.57, 11.32], [0.92, 11.02, 11.27], [6.45, 1.67, 11.28], [4.05, 5.11, 11.47], [1.99, 8.69, 11.36], [4.68, 8.14, 11.23]]}, "run_times": ["search for forms and paths on the learned potential PET-MAD, 19 runs (95 to 318 atoms): 2 to 2,691 s each on 8 vCPUs (AMD EPYC, AMD EPYC 9755, Intel Xeon).", "search for forms and paths on the learned potential PET-MAD, 2 runs (317 to 319 atoms): 20,939 to 21,210 s each on 16 vCPUs (AMD EPYC 9755).", "force constants on the learned potential PET-MAD, from which DFT's optimiser starts, 12 runs (317 to 318 atoms): 160 to 2,330 s each on 8 vCPUs (AMD EPYC 9755).", "r²SCAN relaxations of forms, paths and saddles in the DFT code, 13 runs (317 to 318 atoms): 21 to 214 s each on one H100.", "r²SCAN single point, with a search for lower electronic states, in the DFT code, 7 runs (317 to 318 atoms): 102 to 157 s each on one H100.", "PBEsol stresses of the perfect crystal, for its lattice, in the DFT code (2 atoms): 13 s on 16 vCPUs (AMD EPYC).", "PBEsol single point, with a search for lower electronic states, in the DFT code, 4 runs (317 to 318 atoms): 54 to 64 s each on one H100.", "RPBE stresses of the perfect crystal, for its lattice, in the DFT code (2 atoms): 13 s on 16 vCPUs (AMD EPYC).", "RPBE single point, with a search for lower electronic states, in the DFT code, 4 runs (317 to 318 atoms): 58 to 68 s each on one H100.", "r²SCAN single point, with a search for lower electronic states, in the DFT code (318 atoms): 100 s on one H200.", "PBEsol single point, with a search for lower electronic states, in the DFT code (318 atoms): 60 s on one H200.", "RPBE single point, with a search for lower electronic states, in the DFT code (318 atoms): 60 s on one H200.", "r²SCAN relaxations of forms, paths and saddles in the DFT code, 9 runs (95 to 96 atoms): 292 to 1,288 s each on 8 vCPUs (AMD EPYC 9755).", "r²SCAN single point, with a search for lower electronic states, in the DFT code, 7 runs (95 to 96 atoms): 584 to 1,365 s each on 8 vCPUs (AMD EPYC, AMD EPYC 9755).", "PBEsol single point, with a search for lower electronic states, in the DFT code, 5 runs (95 to 96 atoms): 355 to 834 s each on 8 vCPUs (AMD EPYC, AMD EPYC 9755).", "RPBE single point, with a search for lower electronic states, in the DFT code, 5 runs (95 to 96 atoms): 338 to 867 s each on 8 vCPUs (AMD EPYC, AMD EPYC 9755)."]}